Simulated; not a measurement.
{"formula": "TiCoPdGa", "space_group": "F-43m", "property": "magnetic ordering temperature, exchange couplings and magnons", "method": {"name": "r²SCAN linear response, with a classical Monte Carlo", "program": "The DFT code and UppASD 6.0.2"}, "notes": ["These values belong to the calculated collinear order, which may well not be the real one, and another order would have others.", "The spins are turned slightly, with all the electrons free to relax, and the energy is mapped on E = −Σ J e·e over pairs of unit vectors, so a positive J favours parallel spins.", "The Curie–Weiss temperature is much rougher than an ordering temperature, and can have the wrong sign where couplings compete.", "A coupling's neighbours are the number of such pairs that an atom of its first site has, on average.", "The remaining notes are on the crystal's structure and ground state.", "r²SCAN puts the magnetic metals Cr, Fe and Co too low in energy beside many of their compounds, so one that has been made can seem unstable, most of all where that element is among its competing phases."], "caution": "Some of these results are doubtful; see the notes after them.", "values": {"neel_temperature_K": 59, "mean_field_temperature_K": 106, "curie_weiss_temperature_K": -49, "model_keeps_the_order": true, "magnon_bandwidth_meV": 53, "fastest_magnon_speed_km_per_s": 8.9, "slowest_magnon_speed_km_per_s": 4.9, "mean_spins_with_what_they_induce_μB": {"Co": 1.89}, "chief_couplings": [{"pair": "Co–Co", "distance_Å": 4.28, "neighbours": 12, "spins": "67% opposed", "J_meV": -3.45}, {"pair": "Co–Co", "distance_Å": 6.04, "neighbours": 2, "spins": "parallel", "J_meV": 3.36}, {"pair": "Co–Co", "distance_Å": 6.06, "neighbours": 4, "spins": "parallel", "J_meV": 3.19}, {"pair": "Co–Co", "distance_Å": 7.41, "neighbours": 24, "spins": "67% opposed", "J_meV": 0.09}, {"pair": "Co–Co", "distance_Å": 8.56, "neighbours": 4, "spins": "parallel", "J_meV": 0.21}, {"pair": "Co–Co", "distance_Å": 8.56, "neighbours": 8, "spins": "parallel", "J_meV": -0.19}, {"pair": "Co–Co", "distance_Å": 9.58, "neighbours": 16, "spins": "75% opposed", "J_meV": {"from": 0.28, "to": 0.37}}, {"pair": "Co–Co", "distance_Å": 12.12, "neighbours": 2, "spins": "parallel", "J_meV": -0.64}, {"pair": "Co–Co", "distance_Å": 12.12, "neighbours": 2, "spins": "parallel", "J_meV": -0.2}]}, "structure": {"cell": {"a": 6.053}, "sites": [["Ti", "4a", 0, 0, 0], ["Co", "4c", 0.25, 0.25, 0.25], ["Pd", "4d", 0.75, 0.75, 0.75], ["Ga", "4b", 0.5, 0.5, 0.5]], "relaxed_in": "r²SCAN", "starting_structure": "a calculated one from the Alexandria database"}, "ground_state": {"method": "r²SCAN", "program": "dft", "energy_above_hull_meV_per_atom": 37, "magnetic_order": "antiferromagnetic"}, "notes_on_the_results": {"notes": ["In this calculation it is a metal.", "All of one atom's couplings add up to: Co +28.4 meV. In such a sum each counts as positive where it favours this order. The model fades them out between 12 and 24 Å, and each sum is of the faded ones, though the chief couplings are given whole. Pairs that the crystal's symmetry relates have different couplings in this order, which no Heisenberg model on a rigid lattice would give. One cause may be that the order strains the cell, so that the pairs' lengths differ from those listed by up to 0.02 Å. The couplings are therefore averaged, and then add up to: Co +27.4 meV. In the model, parallel spins lie 20 meV per spin above this order, with the structure held.", "In the model this order is stable against every small turn, so no spiral, canting or other order lies lower. That is for the averaged couplings. With those that were calculated, a small turn lowers this order's energy.", "Couplings that oppose this order cancel 50% of those that favour it. The Monte Carlo's figure is sensitive to errors in that share.", "The magnons are from linear spin-wave theory without anisotropy. The higher magnons would be broadened by the electrons' spin flips.", "The response is on a k-mesh of 864 points, with a smearing of 0.1 eV.", "A metal's distant couplings converge slowly. In our test on 142 metals of up to 16 atoms, by the force theorem, a k-mesh 1.5 times as fine, with the couplings faded out by 36 Å, changed the mean-field temperature by a median 1%. It changed those stiffnesses and magnon speeds that we would give as values by a median 3%, and one in ten by over 14%, and it reversed the order's stability against small turns in 9 of the metals.", "The remaining notes are on the crystal's structure and ground state.", "The crystal's relaxation moved far from the starting structure.", "The crystal's relaxation began in space group I-4m2 with 4 atoms in the primitive cell, and ended within 0.03 Å of the higher symmetry of space group F-43m.", "Only some starts reach its moments, and DFT often gives such a metal moments that the real one lacks, so this one's may not be real.", "In its magnetic order, a distortion strains the crystal by up to 0.3%, which is averaged out in the structure that is given."]}, "run_times": {"this_property": ["r²SCAN single point (8 atoms, 150 k-points, spin-polarised, light settings): 16 s on 4 vCPUs (Intel Xeon).", "r²SCAN single point with exchange couplings (8 atoms, 864 k-points, spin-polarised): 8.4 min on 16 vCPUs (Intel Xeon).", "UppASD, classical Heisenberg Monte Carlo temperature scan with the model's ground state and spin waves (2 spins and 1,054 couplings per cell, supercells of some thousands of spins): 6.4 min on 2 vCPUs (Intel Xeon).", "Together these used 2.5 vCPU-hours."]}}